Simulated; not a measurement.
{"property": "how strain changes a point defect's energies", "host": "α-quartz", "formula": "SiO2", "defect": "Zr on a site of Si paired with an interstitial Li", "symbol": "Zr_Si–Li_i", "method": "Plane-wave PAW DFT, in a supercell of 144 sites with one k-point away from Γ, Gaussian smearing of 0.01 eV and no symmetry, at 0 K and without vibrations, dispersion or spin–orbit coupling. Each charge starts from its own lowest site, structure and spin, which a search of many sites, rebonded shapes and random moves had found in r²SCAN and HSE06, without strain and with an older build. HSE06 relaxed the atoms to 0.005 eV/Å without strain, and to 0.01 at each strain of the series. DD-r²SCAN and r²SCAN each moved the atoms again, without strain. Each method has its own lattice and elastic constants, and its cutoff's middle is 510 eV in HSE06, 570 eV in DD-r²SCAN and 570 eV in r²SCAN. DD-r²SCAN is a dielectric-dependent global hybrid on r²SCAN, whose 41.7% of exact exchange is the inverse of r²SCAN's optical permittivity. G₀W₀ gives only the slope of the host's gap, on r²SCAN's orbitals and lattice and among 4×4×2 k-points, and warned that its gap or screening isn't converged. Each relaxed cell was searched for lower electronic states, with an open shell's net spin held. A strained one starts from the unstrained structure and magnetic order, so another form may come lower under strain. Dipoles come from the stress less the perfect supercell's, averaged over the defect's own symmetry. Charged formation energies have Kumagai and Oba's correction, with r²SCAN's static permittivity and its slope in the strain. Their dipoles take the band edge's own slope, in place of the program's estimated offset.", "known_error": "Against measurements, and as a share of their mean size, HSE06 missed the volumes of 12 dopants in Si, Ge, GaAs and diamond by 20% on average, the pressure shifts of 16 levels in Si, Ge, GaAs and InP by 19%, and the traceless dipoles of 6 defects in Si and diamond by 26%, with every clear sign right. Most of those levels' shifts are largely the band's own. No other host was checked, and so no oxide or nitride.", "definitions": "Strain and stress are positive in tension. The conventional cell's a lies along x and its b in the plane of x and y, and tensors are listed as xx, yy, zz, yz, xz and xy. The elastic dipole is minus the formation energy's slope in the strain, with the atoms' chemical potentials fixed. The relaxation volume is that energy's slope in the pressure, where 1 Å³ is 6.24 meV/GPa. It's the crystal's change of volume at a fixed number of sites. An atom's listed neighbours are only its nearest, and may leave out bonds that are over about a tenth longer. A charged defect's values depend on where its electrons go, and have the Fermi level tied to the valence band's top unless they name the conduction band. Where a strain splits either edge, dipoles and slopes take its mean, while the series takes the highest valence state and the lowest conduction one. Under biaxial strain the crystal is a film on the named plane with a free face, and under uniaxial stress a bar along the named direction with free sides, both by linear elasticity. Slopes are for the printed orientation under each equivalent plane or direction. The series takes at each sign the one that lowers the energy most, as if the defect could turn. Each charge is oriented and turned by itself, so the difference of two charges' printed slopes needn't be a level's. The values hold only for the printed form and its copies under the host's symmetry. Any form on an unlike site or along an unlike bond wasn't strained, though it can lie close in energy and have slopes of the other sign.", "notes": ["In this host relaxation volumes, and the slopes that follow from them, can depend on the supercell's size. In r²SCAN a larger supercell changed 5 of 14 tested states' relaxation volumes in this host by 12 to 26%.", "A charged state's volume from the pressure series' energies is rough in this host. A level that involves a strongly relaxed state can depend on the cell. ", "By the search it can also take the charge -1, at which it wasn't strained.", "All the methods share a supercell and k-point that needn't have the host's symmetry. Where an unpaired electron has nearly equal orbitals to choose from, that can pick one or turn the dipole.", "At a biaxial strain of -2% in HSE06, the charge 0 may have changed its form, as an atom moved 0.70 Å and its energy is 92 meV lower than the stresses account for.", "At a biaxial strain of +2% in HSE06, the charge 0 may have changed its form, as an atom moved 0.40 Å."], "host_crystal": {"space_group": "P3_221", "a_b_c_Å": {"HSE06": [4.982, 4.982, 5.467], "DD-r²SCAN": [4.904, 4.904, 5.392], "r²SCAN": [4.919, 4.919, 5.416]}, "volume_per_atom_Å3": {"HSE06": 13.06, "DD-r²SCAN": 12.48, "r²SCAN": 12.61}, "bulk_modulus_GPa": {"HSE06": 32, "DD-r²SCAN": 36, "r²SCAN": 38}, "elastic_constants_in_HSE06_GPa": {"C11": 87, "C12": -3, "C13": 7, "C14": 20, "C24": -20, "C33": 94, "C44": 55, "C56": 20, "C66": 45}, "band_gap_eV": {"HSE06": 7.7, "DD-r²SCAN": 10.63, "r²SCAN": 6.61}, "gap_under_pressure_meV_per_GPa": {"HSE06": 105.0, "DD-r²SCAN": 129.0, "r²SCAN": 93.1, "G₀W₀": 77.2}, "dipole_to_add_per_unit_charge_for_the_conduction_band_in_HSE06_eV": [3.5, 3.5, 3.0, 0.0, 0.0, 0.0]}, "states": [{"charge": 1, "net_spin_μB": 0, "structure_in_HSE06": {"point_group_within_0.1_Å": "2", "in_words": "One Zr has 4 O at 1.90 to 1.98 Å, and lies 0.36 Å from a site of Si, which in the perfect crystal has 4 neighbours at a mean 1.61 Å. One Li lies between the sites, with 4 O at 1.98 to 2.00 Å and 1 Si at 2.61 Å. The host's other largest moves are O by 0.55 Å, O by 0.52 Å, O by 0.45 Å and O by 0.41 Å.", "nearest_atoms_Å": ["Zr -1.42 -0.04 0.03", "Li 1.43 -0.02 0.03", "O -0.01 0.74 -1.11", "O -2.43 1.32 0.89", "O -2.47 -1.39 -0.81", "O 0.01 -0.81 1.15", "O 2.98 1.02 0.74", "O 2.98 -1.04 -0.66", "Si 4.04 -0.01 0.04", "O -3.18 -2.14 -3.19", "O -3.14 2.09 3.26"]}, "Bader_charges_and_volumes_in_HSE06": "Zr +2.71 e and 12.2 Å³; Li +0.90 e and 3.3 Å³; the perfect host's O -1.68 e and 18.2 Å³; the perfect host's Si +3.35 e and 2.7 Å³", "elastic_dipole_eV": {"HSE06": [0.1, 10.2, 2.5, 3.0, 0.1, 0.1], "DD-r²SCAN": [0.1, 11.7, 3.1, 3.2, 0.0, 0.0], "r²SCAN": [0.7, 11.6, 3.8, 2.9, 0.0, 0.0]}, "relaxation_volume_Å3": {"HSE06": 22.1, "DD-r²SCAN": 22.8, "r²SCAN": 23.2}, "relaxation_volume_with_the_Fermi_level_at_the_conduction_band_Å3": {"HSE06": 39.0, "DD-r²SCAN": 43.5, "r²SCAN": 38.1}, "slopes_of_the_formation_energy": {"meV_per_%_of_biaxial_strain": {"(0 0 1)": {"HSE06": -100, "DD-r²SCAN": -113, "r²SCAN": -114}}, "meV_per_%_of_strain_under_uniaxial_stress": {"[1 0 0]": {"HSE06": 16, "DD-r²SCAN": 31, "r²SCAN": 27}, "[1 1 0]": {"HSE06": -81, "DD-r²SCAN": -88, "r²SCAN": -85}, "[0 1 0]": {"HSE06": -79, "DD-r²SCAN": -88, "r²SCAN": -85}}}}, {"charge": 0, "net_spin_μB": 1, "structure_in_HSE06": {"point_group_within_0.04_Å": "1", "in_words": "One Zr has 4 O at 1.96 to 2.08 Å, and lies 0.41 Å from a site of Si, which in the perfect crystal has 4 neighbours at a mean 1.61 Å. One Li lies between the sites, with 2 O at 1.83 Å and 2 O at 2.00 to 2.02 Å. The host's other largest moves are O by 0.68 Å, O by 0.64 Å, O by 0.43 Å and O by 0.41 Å. The largest moments, in μB, are 0.74 on Zr.", "nearest_atoms_Å": ["Zr -1.46 -0.04 0.02", "Li 1.47 -0.02 0.04", "O 0.18 0.82 -0.95", "O 0.17 -0.89 1.00", "O -2.46 1.50 0.69", "O -2.51 -1.57 -0.62", "O 3.05 1.03 0.73", "O 3.03 -1.03 -0.69", "O -2.69 3.95 1.30", "O -2.73 -4.00 -1.30"]}, "Bader_charges_and_volumes_in_HSE06": "Zr +2.21 e and 17.5 Å³; Li +0.89 e and 3.0 Å³", "elastic_dipole_eV": {"HSE06": [6.6, 19.0, 2.2, 1.3, 0.0, 0.1], "DD-r²SCAN": [6.1, 19.4, 2.8, 1.2, 0.1, 0.1], "r²SCAN": [6.9, 19.0, 3.0, 0.5, 0.1, 0.1]}, "relaxation_volume_Å3": {"HSE06": 49.1, "DD-r²SCAN": 44.3, "r²SCAN": 43.0}, "slopes_of_the_formation_energy": {"meV_per_%_of_biaxial_strain": {"(0 0 1)": {"HSE06": -253, "DD-r²SCAN": -251, "r²SCAN": -252}}, "meV_per_%_of_strain_under_uniaxial_stress": {"[1 0 0]": {"HSE06": -52, "DD-r²SCAN": -26, "r²SCAN": -33}, "[1 1 0]": {"HSE06": -157, "DD-r²SCAN": -148, "r²SCAN": -142}, "[0 1 0]": {"HSE06": -155, "DD-r²SCAN": -147, "r²SCAN": -141}}}}], "levels": [{"transition": "(+1/0)", "above_the_valence_band_eV": {"HSE06": 6.0, "DD-r²SCAN": 7.75, "r²SCAN": 5.28}, "growth_of_its_distance_from_the_valence_band_meV_per_GPa": {"HSE06": 168, "DD-r²SCAN": 134, "r²SCAN": 124}, "growth_of_its_distance_from_the_conduction_band_meV_per_GPa": {"HSE06": -63, "DD-r²SCAN": -5, "r²SCAN": -31}}], "agreement_of_the_methods": "Each of the defect's volumes and slopes has 3 methods. Of the 13 that aren't close to zero, they agree on every sign, and their range is a median 12% of the largest size. They agree on the order of the charges' volumes.", "series_in_HSE06": {"hydrostatic_pressure": {"volume_change_%": [-1.5, 0.0, 1.5], "pressure_GPa": [0.52, 0.0, -0.45], "band_gap_eV": [7.754, 7.702, 7.649], "charge_+1": {"change_in_formation_energy_meV": [70, 0, -61], "the_same_at_the_conduction_band_meV": [122, 0, -114], "mean_distance_from_Zr_to_its_4_nearest_O_Å": [1.939, 1.939, 1.939], "mean_distance_from_Li_to_its_4_nearest_O_Å": [1.978, 1.984, 1.99]}, "charge_0": {"change_in_formation_energy_meV": [146, 0, -147], "mean_distance_from_Zr_to_its_4_nearest_O_Å": [2.021, 2.021, 2.021], "mean_distance_from_Li_to_its_4_nearest_O_Å": [1.915, 1.92, 1.925]}, "(+1/0)_above_the_valence_band_eV": [6.078, 6.003, 5.916]}, "biaxial_strain_on_(0 0 1)": {"strain_%": [-2.0, -1.0, 0.0, 1.0, 2.0], "stress_GPa": [-1.82, -0.88, 0.0, 0.78, 1.53], "volume_change_per_unit_strain": 1.85, "band_gap_eV": [7.834, 7.768, 7.702, 7.633, 7.55], "rise_of_the_valence_top_beyond_its_mean_slope_meV": [-1, -1, 0, 4, 21], "charge_+1": {"change_in_formation_energy_meV": [215, 104, 0, -93, -162], "the_same_at_the_conduction_band_meV": [347, 170, 0, -163, -315], "mean_distance_from_Zr_to_its_4_nearest_O_Å": [1.937, 1.938, 1.939, 1.94, 1.94], "mean_distance_from_Li_to_its_4_nearest_O_Å": [1.966, 1.976, 1.984, 1.992, 2.0]}, "charge_0": {"change_in_formation_energy_meV": [330, 242, 0, -262, -550], "mean_distance_from_Zr_to_its_4_nearest_O_Å": [2.024, 2.024, 2.021, 2.02, 2.024], "mean_distance_from_Li_to_its_4_nearest_O_Å": [1.916, 1.913, 1.92, 1.928, 1.94]}, "(+1/0)_above_the_valence_band_eV": [6.117, 6.14, 6.003, 5.834, 5.615]}, "uniaxial_stress_along_[1 0 0]_unless_another_is_named": {"strain_%": [-1.0, 0.0, 1.0], "stress_GPa": [-0.8, 0.0, 0.8], "volume_change_per_unit_strain": 0.89, "band_gap_eV": [7.733, 7.702, 7.657], "rise_of_the_valence_top_beyond_its_mean_slope_meV": [0, 0, 13], "charge_+1": {"direction": ["[1 0 0]", null, "[1 1 0]"], "change_in_formation_energy_meV": [-18, 0, -69], "the_same_at_the_conduction_band_meV": [13, 0, -114], "mean_distance_from_Zr_to_its_4_nearest_O_Å": [1.94, 1.939, 1.94], "mean_distance_from_Li_to_its_4_nearest_O_Å": [1.979, 1.984, 1.988]}, "charge_0": {"direction": ["[1 0 0]", null, "[1 1 0]"], "change_in_formation_energy_meV": [48, 0, -160], "mean_distance_from_Zr_to_its_4_nearest_O_Å": [2.023, 2.021, 2.021], "mean_distance_from_Li_to_its_4_nearest_O_Å": [1.917, 1.92, 1.925]}, "(+1/0)_above_the_valence_band_eV": [6.069, 6.003, 5.911]}}, "run_times": ["HSE06 relaxation and search for lower states of the perfect supercell, in the DFT code (144 atoms): 24 s on one H200.", "HSE06 relaxation and search for lower states, in the DFT code, 3 runs (145 atoms): 24 to 45 s each on one H100.", "HSE06 relaxations and searches for lower states under strain of the perfect supercell, in the DFT code, 2 runs (144 atoms): 36 to 37 s each on one H100.", "HSE06 relaxations and searches for lower states under strain of the perfect supercell, in the DFT code, 2 runs (144 atoms): 39 to 68 s each on one H200.", "HSE06 relaxations and searches for lower states under strain, in the DFT code, 2 runs (145 atoms): 137 to 210 s each on one H100.", "DD-r²SCAN relaxation and search for lower states of the perfect supercell, in the DFT code (144 atoms): 47 s on one H200.", "DD-r²SCAN relaxation and search for lower states, in the DFT code, 2 runs (145 atoms): 42 to 62 s each on one H100.", "r²SCAN relaxation and search for lower states of the perfect supercell, in the DFT code (144 atoms): 97 s on 8 vCPUs (AMD EPYC).", "r²SCAN relaxation and search for lower states, in the DFT code, 2 runs (145 atoms): 168 to 339 s each on 8 vCPUs (AMD EPYC 9755)."]}